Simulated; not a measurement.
{"formula": "TaCo3", "space_group": "I4/mmm", "property": "electric field gradients and quadrupole couplings", "method": {"name": "r²SCAN", "program": "dft", "known_error": "In our tests on 74 crystals, none a known magnet or with a U, 83 quadrupole couplings lay typically 10% from the measured ones, but small ones can be far off, and in four salts with nearly degenerate d orbitals Fe's Mössbauer splittings were mostly 1.6 to 3 times too large."}, "notes": ["The gradients are for atoms at rest. Vzz is the tensor's principal value of largest size. A coupling is the size of eQVzz/h, for the isotope's tabulated quadrupole moment Q (Stone, IAEA, INDC(NDS)-0833, 2021). A site's number counts its element's sites in the structure's order.", "Spin–orbit coupling is left out, which can move the gradients at and beside Ta. In our tests it moved some heavy elements' by next to nothing, and Bi's in Bi₂Se₃ by over half.", "The gradients are those of the magnetic state, whose order, uneven filling of the orbitals or slight distortion can give a site a gradient or an asymmetry that the structure's symmetry forbids. Where it makes a site's atoms differ, the largest is given. An NQR line leaves out the hyperfine field of that order, which would split it.", "The remaining notes are on the crystal's structure and ground state.", "r²SCAN puts the magnetic metals Cr, Fe and Co too low in energy beside many of their compounds, so one that has been made can seem unstable, most of all where that element is among its competing phases.", "r²SCAN can give a metal moments that are too large, or that the real one lacks, and can choose the wrong order."], "caution": "Some of these results are doubtful; see the notes after them.", "values": {"sites": {"Ta": {"Vzz_1e21_V_per_m2": -4.61, "asymmetry": 0.0, "isotope": "181Ta", "quadrupole_coupling_size_MHz": 353, "highest_NQR_line_MHz": 75.7}, "Co1": {"Vzz_1e21_V_per_m2": 0.43, "asymmetry": 0.47, "Vzz_axis": "at right angles to c", "isotope": "59Co", "quadrupole_coupling_size_MHz": 4.32, "highest_NQR_line_MHz": 0.904}, "Co2": {"Vzz_1e21_V_per_m2": -6.31, "asymmetry": 0.0, "Vzz_axis": "along c", "isotope": "59Co", "quadrupole_coupling_size_MHz": 64.1, "highest_NQR_line_MHz": 13.7}, "Co3": {"Vzz_1e21_V_per_m2": -2.87, "asymmetry": 0.0, "Vzz_axis": "along c", "isotope": "59Co", "quadrupole_coupling_size_MHz": 29.2, "highest_NQR_line_MHz": 6.26}}}, "structure": {"cell": {"a": 3.594, "c": 15.012}, "sites": [["Ta", "4e", 0, 0, 0.1182], ["Co", "4c", 0, 0.5, 0], ["Co", "4d", 0, 0.5, 0.25], ["Co", "4e", 0, 0, 0.3783]], "relaxed_in": "r²SCAN", "starting_structure": "a calculated one from the Alexandria database"}, "ground_state": {"method": "r²SCAN", "program": "dft", "energy_above_hull_meV_per_atom": 55, "magnetic_order": "ferromagnetic"}, "notes_on_the_results": {"notes": ["By Löwdin's projections, Co1's d orbitals hold 7.91 electrons, and dxy + dx²−y² − (dxz + dyz)/2 − dz² is +0.02, with z along the axis of Vzz; Co2's d orbitals hold 7.74 electrons, and dxy + dx²−y² − (dxz + dyz)/2 − dz² is −0.22, with z along the axis of Vzz; Co3's d orbitals hold 7.85 electrons, and dxy + dx²−y² − (dxz + dyz)/2 − dz² is −0.04, with z along the axis of Vzz. These counts move charge from anions to cations, so they compare only between sites with like neighbours, and to about 0.03 electron. A positive imbalance makes Vzz more positive, but uneven p orbitals, which aren't counted, often outweigh it.", "At Ta, a coarser mesh of k-points may change the gradient by up to a quarter, or by 0.04 × 10²¹ V/m² where it is small.", "The remaining notes are on the crystal's structure and ground state.", "Another structure of this formula, a measured one (COD 1538487) in space group R-3m, lies 34 meV per atom below the crystal."]}, "run_times": {"this_property": ["r²SCAN single point with electric field gradients, 2 runs (8 atoms, spin-polarised): 60 s (1,944 k-points) and 2.0 min (4,096 k-points) on 16 vCPUs (Intel Xeon).", "r²SCAN single point (8 atoms, 1,024 k-points, spin-polarised): 2.9 min on 4 vCPUs (Intel Xeon).", "Together these used 60 vCPU-minutes."]}}